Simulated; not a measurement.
{"formula": "Na2Ba6Ru2V2O17", "space_group": "P6_3/mmc", "property": "relaxed structure and formation energy", "method": {"name": "r²SCAN", "program": "dft", "known_error": "On oxides and halides in our tests, it missed measured formation enthalpies by 0.07 eV per atom and volumes by 1% on average. Its competing phases and elements may have used any of our builds. Put on one zero, their energies agreed within 0.13 meV per atom in nine of ten, but about one magnetic run in fifty ended in another state."}, "notes": ["A learned potential took the relaxation's first steps, and DFT finished it. No distortion of lower symmetry was looked for, except any that an order of spins or orbitals brings, so the crystal may be unstable against one.", "The hull is built from a list of measured and predicted phases of these elements, in the same method. Most of those were relaxed by a learned potential and then loosely by DFT, which in a few left the potential's cell as it was.", "In our tests the cohesive energies of 22 transition metals missed by 0.4 eV per atom on average, and a compound carries its elements' errors in proportion.", "A label such as Ba1 counts that element's sites, in the structure's order.", "Our list of phases has no other structure of this formula, so none was compared.", "Its gap is called direct or indirect in the zone of the magnetic cell, which is twice as large as the crystal's primitive cell and folds its bands.", "The calculation leaves out spin–orbit coupling, which is strong on Ru, and can change or remove the moments, and with them the order and any gap.", "r²SCAN can choose the wrong magnetic order, or give one to a crystal that really has none."], "caution": "Some of these results are doubtful; see the notes after them.", "values": {"formation_energy_eV_per_atom": -2.604, "energy_above_hull_meV_per_atom": 0, "cohesive_energy_eV_per_atom": 5.52, "band_gap_eV": 1.57, "gap_is_direct": false, "least_direct_gap_eV": 1.59, "density_g_per_cm3": 5.46, "volume_Å3_per_atom": 15.16, "magnetic_order": "antiferromagnetic", "kind_of_order_is_decided_in_this_method": true, "net_moment_μB_per_formula_unit": 0.0, "dimensions_of_bonding": 3, "is_polar": false, "nearest_neighbours_Å": {"V–O": 1.69, "Ru–O": 1.88, "Na–O": 2.26, "Ba–O": 2.62}, "neighbours": {"Na": "6 O (3 at 2.26 and 3 at 2.34 Å) [NaO₆ octahedron, angles 82 to 95°]", "Ba1": "12 O (6 at 2.80 and 6 at 3.38 Å)", "Ba2": "12 O (6 at 2.93 and 6 at 2.97 Å) [BaO₁₂ anticuboctahedron]", "Ba3": "10 O (1 at 2.62, 3 at 2.79 and 6 at 2.98 Å)", "Ba4": "12 O (3 at 2.78, 6 at 2.94 and 3 at 3.54 Å) and 3 Ru at 3.46 Å [BaO₁₂ cuboctahedron]", "Ru": "6 O (3 at 1.88 and 3 at 2.06 Å) [RuO₆ octahedron, angles 82 to 93°]", "V": "4 O (1 at 1.69 and 3 at 1.71 Å) [VO₄ tetrahedron]", "O1": "1 V at 1.69 Å and 4 Ba (1 at 2.62 and 3 at 3.38 Å)", "O2": "2 Ru at 2.06 Å (82° apart) and 4 Ba (2 at 2.78 and 2 at 2.93 Å)", "O3": "1 V at 1.71 Å, 1 Na at 2.34 Å and 4 Ba (1 at 2.80, 2 at 2.98 and 1 at 3.54 Å)", "O4": "1 Ru at 1.88 Å, 1 Na at 2.26 Å and 4 Ba (1 at 2.79, 2 at 2.94 and 1 at 2.97 Å)"}, "shortest_distances_of_other_pairs_Å": {"Ru–Ru": 2.69, "Ba–Ru": 3.32, "Na–Ba": 3.5, "Ba–V": 3.58, "Ba–Ba": 3.98, "Na–V": 4.0}, "lowest_mixture_of_other_formulas": [{"formula": "Ba3V2O8", "space_group": "R-3m", "share_of_atoms": 0.448, "formation_energy_eV_per_atom": -3.145, "structure_is_from": "the Materials Project"}, {"formula": "NaBa4Ru3O12", "space_group": "P6_3mc", "share_of_atoms": 0.259, "formation_energy_eV_per_atom": -2.14, "structure_is_from": "the Materials Project"}, {"formula": "NaBa3RuO6", "space_group": "R-3c", "share_of_atoms": 0.19, "formation_energy_eV_per_atom": -2.359, "structure_is_from": "the Materials Project"}, {"formula": "Na3RuO4", "space_group": "C2/m", "share_of_atoms": 0.103, "formation_energy_eV_per_atom": -1.598, "structure_is_from": "the Materials Project"}], "energy_above_that_mixture_meV_per_atom": -28}, "measured": ["Measured: volume 15.14 Å³/atom (diffraction)."], "structure": {"cell": {"a": 5.848, "c": 29.7}, "sites": [["Na", "4e", 0, 0, 0.1244], ["Ba", "2a", 0, 0, 0], ["Ba", "2b", 0, 0, 0.25], ["Ba", "4f", "1/3", "2/3", 0.0929], ["Ba", "4f", "1/3", "2/3", 0.6793], ["Ru", "4f", "1/3", "2/3", 0.2047], ["V", "4f", "1/3", "2/3", 0.5524], ["O", "4f", "1/3", "2/3", 0.0046], ["O", "6h", 0.4874, 0.9748, 0.25], ["O", "12k", 0.1753, 0.3506, 0.5731], ["O", "12k", 0.1776, 0.3552, 0.1704]], "relaxed_in": "r²SCAN", "before_relaxation": {"source": "a calculated one from the Materials Project", "space_group": "P6_3/mmc", "cell": {"a": 5.944, "c": 30.211}, "sites": [["Na", "4e", 0, 0, 0.1241], ["Ba", "2a", 0, 0, 0], ["Ba", "2b", 0, 0, 0.25], ["Ba", "4f", "1/3", "2/3", 0.0926], ["Ba", "4f", "1/3", "2/3", 0.6809], ["Ru", "4f", "1/3", "2/3", 0.2038], ["V", "4f", "1/3", "2/3", 0.552], ["O", "4f", "1/3", "2/3", 0.0052], ["O", "6h", 0.486, 0.972, 0.25], ["O", "12k", 0.1747, 0.3494, 0.5726], ["O", "12k", 0.177, 0.354, 0.1702]]}}, "notes_on_the_results": {"notes": ["Through its 6 O, Na shares faces with 8 Ba, and corners with 3 Ru and 3 V. Through its 10 to 12 O, each Ba shares faces with 2 to 3 Na, 6 to 7 Ba, 0 to 6 Ru and 0 to 1 V, edges with 0 to 6 Ba and 0 to 6 V, and corners with 6 to 12 Ba, 0 to 3 Ru and 0 to 1 V. Through its 6 O, Ru shares faces with 7 Ba and 1 Ru, and corners with 3 Na and 3 Ba. Through its 4 O, V shares a face with 1 Ba, edges with 6 Ba, and corners with 3 Na and 1 Ba.", "The formation energy is relative to bcc Na, bcc Ba, hcp Ru, bcc V and O₂ molecules.", "The relaxed crystal is itself among the listed phases, one from the Materials Project, and the Materials Project or the COD lists a sample in its space group.", "Without a U, the gap in r²SCAN of a compound with moments on an open d shell can be several times too narrow."]}, "run_times": {"relaxation_and_ground_state": ["The learned potential PET-OMat, first guess at the structure, which DFT may not use (58 atoms): 15 s on 4 vCPUs (AMD EPYC).", "r²SCAN single point, 20 runs: from 13 s (58 atoms, 25 k-points, spin-polarised, light settings) to 1.9 min (116 atoms, 24 k-points, spin-polarised) on 16 vCPUs (AMD EPYC), summing to 17 min.", "r²SCAN relaxation, 3 runs (spin-polarised, 7 steps): from 32 s (58 atoms, 25 k-points) to 2.2 min (116 atoms, 15 k-points) on 16 vCPUs (AMD EPYC), summing to 4.6 min.", "r²SCAN single point with band energies, 2 runs (116 atoms, 24 k-points, spin-polarised): 3.1 min (bands at 18 k-points) and 5.3 min (bands at 37 k-points) on 16 vCPUs (AMD EPYC).", "Together these used 8.1 vCPU-hours."]}}